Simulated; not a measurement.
{"material": "AlN with Ca on 8.33% of the cation sites and Hf on 8.33% of the cation sites, as a (0001) film at +1% biaxial strain", "series": ["AlN with 4 X on cation sites and 4 Hf on cation sites, in a cell of 48 formula units, as a film at +1% strain: the element X changes", "AlN with 4 Ca on cation sites and 4 X on cation sites, in a cell of 48 formula units, as a film at +1% strain: the element X changes", "AlN with 4 Ca on cation sites and 4 Hf on cation sites, in a cell of 48 formula units, as a film: the strain changes", "AlN with n Ca on cation sites and n Hf on cation sites, in a cell of 48 formula units, as a film at +1% strain: the number n changes"], "method": "Plane-wave PAW DFT in our DFT code, with static nuclei, in a neutral periodic cell of 48 formula units, Al40Ca4Hf4N48. Structures were searched with the learned potential PET-MAD, which also proposed the steps, and relaxed on r²SCAN+rVV10's forces at the k-point (¼, ¼, ¼). Values in r²SCAN, PBEsol and LDA are each relaxed again in that functional, on its own lattice, and HSE06's are single points on the r²SCAN+rVV10 structures. Energies, gaps and charges are taken on four k-points that include Γ, after a search for lower electronic states, which also tries spin in the main method, and in the others if the gap is narrow. A gap is between the last filled and the first empty level there, a defect's included. The smooth cutoff is centred at 570 eV, or 510 eV in HSE06. The film is a bulk cell with no surfaces, whose plane is held at this strain from the same composition's stress-free wurtzite phase (positive is tensile). Its height is free. The cations are in one fixed quasi-random arrangement. Coordinations are Hoppe's effective ones, with their weighted bond lengths. The layered structure is the wurtzite's own cell, relaxed with each column's mean buckling held at zero, so it needn't be a minimum. Two cells' levels are lined up by the mean electrostatic potential at their N atoms. There is no vibrational, surface or interface energy.", "known_errors": ["The checks against measurements give mean differences, for r²SCAN+rVV10 unless another method is named. Our marks were set beforehand. A value's is in brackets, and changes between compositions or stresses have to be within 50% of their size, with 80% going the right way.", "The lattice constant a, against AlScN and GaScN films: 0.8% off on 13 values (mark 1%); the changes are 31% off; 9 of 9 go the right way. This met our marks.", "The ratio c/a, against AlScN, AlBN, GaScN and ZnMgO films: 0.9% off on 20 values (mark 1.5%); the changes are 33% off; 12 of 12 go the right way. This met our marks.", "The HSE06 gap, against AlScN, AlBN, AlYN and ZnMgO films: 12% off on 13 values (mark 10%); the changes are 39% off; 7 of 8 go the right way. This missed our marks.", "The dopant's share past which rock salt is lower than wurtzite, against where it first appears in films: 33% off on 4 values (mark 25%). This missed our marks. It's 49% against 35 to 40% in AlScN, 37% against 58% in ZnMgO, and 19% against 30% in AlCrN.", "Other dopants weren't checked, nor the effects of vacancies or strain.", "VASP's r²SCAN+rVV10 differs by 1% on 7 energies (of 339 meV per formula unit on average).", "In undoped crystals, on 33 energies (of 350 meV per formula unit on average), the differences from the RPA are 3% for r²SCAN+rVV10, 5% for r²SCAN, 9% for PBEsol, 6% for LDA and 4% for HSE06.", "A doped cell's stress-free phases are searched twice, the second time harder. So a lower form may remain.", "Another quasi-random arrangement of the dopants changed 36 energies between phases by 5% on average, and 27 meV per formula unit at most."], "energy_over_the_wurtzite_phase_meV_per_formula_unit": {"layered hexagonal (held flat)": {"r²SCAN+rVV10": 297.6, "r²SCAN": 304.3, "PBEsol": 256.8, "LDA": 257.7, "HSE06": 297.4, "methods_agree_on_the_sign": "yes"}}, "lowest_of_these": {"r²SCAN+rVV10": "wurtzite", "r²SCAN": "wurtzite", "PBEsol": "wurtzite", "LDA": "wurtzite", "HSE06": "wurtzite"}, "changes": {"from": "AlN with Ca on 8.33% of the cation sites and Hf on 8.33% of the cation sites, as a (0001) film at 0% biaxial strain", "the layered hexagonal (held flat) phase's energy over the wurtzite phase's, in meV per formula unit": {"r²SCAN+rVV10": -66.8, "r²SCAN": -65.4, "PBEsol": -65.2, "LDA": -67.8, "HSE06": -65.6, "methods_agree_on_the_sign": "yes"}, "the wurtzite phase's gap, in eV": {"r²SCAN+rVV10": 0.01, "r²SCAN": 0.02, "PBEsol": 0.02, "LDA": 0.02, "HSE06": 0.01, "methods_agree_on_the_sign": "too close to tell"}, "the wurtzite phase's last filled and first empty levels, in eV": {"HSE06": [0.03, 0.04]}}, "phases": {"wurtzite": {"search": "PET-MAD relaxed 17 starts, of which 17 kept this phase, and r²SCAN+rVV10 refined 1.", "r²SCAN+rVV10": {"a_A": 3.235, "c_A": 5.002, "c_over_a": 1.546, "mean_u": 0.3903, "least_and_most_buckling_of_a_column_A": [0.22, 0.65], "volume_per_cation_site_A3": 22.66, "by_element": {"Al": {"coordination": 3.9, "bond_A": 1.909, "bader_charge_e": 2.49}, "Ca": {"coordination": 4.0, "bond_A": 2.261, "bader_charge_e": 1.44}, "Hf": {"coordination": 4.1, "bond_A": 2.059, "bader_charge_e": 2.34}, "N": {"coordination": 3.7, "bond_A": 1.926, "bader_charge_e": -2.39}}, "mean_stress_in_the_plane_GPa": 3.6}, "r²SCAN": {"a_A": 3.239, "c_A": 5.011}, "PBEsol": {"a_A": 3.243, "c_A": 4.999}, "LDA": {"a_A": 3.217, "c_A": 4.954}, "gap_eV": {"r²SCAN+rVV10": 2.9, "r²SCAN": 2.93, "PBEsol": 2.5, "LDA": 2.48, "HSE06": 3.71}}, "layered hexagonal (held flat)": {"r²SCAN+rVV10": {"a_A": 3.235, "c_A": 4.486, "c_over_a": 1.387, "mean_u": 0.5, "least_and_most_buckling_of_a_column_A": [0.0, 0.0], "volume_per_cation_site_A3": 20.33, "by_element": {"Al": {"coordination": 3.6, "bond_A": 1.862, "bader_charge_e": 2.52}, "Ca": {"coordination": 4.7, "bond_A": 2.177, "bader_charge_e": 1.36}, "Hf": {"coordination": 4.5, "bond_A": 2.045, "bader_charge_e": 2.34}, "N": {"coordination": 3.5, "bond_A": 1.884, "bader_charge_e": -2.4}}, "mean_stress_in_the_plane_GPa": -21.5}, "r²SCAN": {"a_A": 3.239, "c_A": 4.502}, "PBEsol": {"a_A": 3.243, "c_A": 4.474}, "LDA": {"a_A": 3.217, "c_A": 4.426}, "gap_eV": {"r²SCAN+rVV10": 2.18, "r²SCAN": 2.21, "PBEsol": 1.74, "LDA": 1.68, "HSE06": 2.91}, "last_filled_and_first_empty_levels'_shifts_from_the_wurtzite_phase_eV": {"HSE06": [0.84, 0.04]}}}, "r²SCAN+rVV10_structure_of_the_wurtzite_phase": {"cell_A": [[9.705, 0.0, 0.0], [0.0, 11.206, 0.0], [0.0, 0.0, 10.003]], "fractional_positions": {"Al": "0.0010 0.9991 0.9995; 0.1637 0.2465 0.9966; 0.0005 0.1620 0.2497; 0.1596 0.4063 0.2499; 0.9964 0.9987 0.5024; 0.1595 0.2508 0.5016; 0.9972 0.1656 0.7493; 0.1609 0.4086 0.7505; 0.0073 0.5029 0.9945; 0.1577 0.7554 0.0027; 0.0014 0.6717 0.2558; 0.1580 0.9242 0.2509; 0.9948 0.5009 0.5088; 0.1538 0.7576 0.5042; 0.9978 0.6688 0.7499; 0.1593 0.9197 0.7550; 0.3294 0.9974 0.9976; 0.5005 0.2533 0.0044; 0.3304 0.1732 0.2453; 0.5042 0.4034 0.2491; 0.5029 0.2449 0.4967; 0.3318 0.1572 0.7537; 0.3291 0.4912 0.0145; 0.4979 0.7516 0.9992; 0.5062 0.9282 0.2567; 0.5103 0.7559 0.5071; 0.4971 0.9160 0.7519; 0.8323 0.2513 0.9917; 0.6683 0.1594 0.2557; 0.6726 0.9968 0.5057; 0.8343 0.2463 0.5042; 0.6654 0.1659 0.7443; 0.8385 0.4189 0.7545; 0.6638 0.5001 0.9961; 0.8443 0.7513 0.9953; 0.8370 0.9239 0.2566; 0.6772 0.5011 0.5096; 0.8377 0.7527 0.5074; 0.6767 0.6724 0.7518; 0.8417 0.9150 0.7497", "Ca": "0.3317 0.0086 0.4925; 0.5045 0.4035 0.7481; 0.3299 0.6681 0.7554; 0.6680 0.0034 0.9843", "Hf": "0.3270 0.6722 0.2311; 0.3288 0.4909 0.4815; 0.8397 0.4129 0.2420; 0.6717 0.6738 0.2448", "N": "0.9972 0.0038 0.1906; 0.1588 0.2481 0.1866; 0.9975 0.1648 0.4416; 0.1393 0.4111 0.4364; 0.9985 0.0053 0.6920; 0.1626 0.2446 0.6946; 0.9970 0.1662 0.9408; 0.1675 0.4137 0.9450; 0.0136 0.5091 0.1875; 0.1504 0.7614 0.1931; 0.9958 0.6622 0.4445; 0.1397 0.9089 0.4333; 0.0014 0.4992 0.6990; 0.1405 0.7639 0.6890; 0.0041 0.6638 0.9419; 0.1635 0.9173 0.9496; 0.3317 0.0034 0.2010; 0.5059 0.2426 0.1949; 0.3285 0.2063 0.4274; 0.5235 0.4127 0.4442; 0.3263 0.9941 0.7168; 0.4950 0.2149 0.6774; 0.3335 0.1684 0.9485; 0.4949 0.4210 0.9751; 0.3309 0.4832 0.2163; 0.5023 0.7669 0.1909; 0.3328 0.6784 0.4464; 0.5246 0.9079 0.4405; 0.3089 0.4833 0.6743; 0.5259 0.7582 0.6906; 0.3275 0.6603 0.9959; 0.4748 0.9021 0.9384; 0.6722 0.0001 0.2105; 0.8334 0.2385 0.1876; 0.6722 0.1647 0.4457; 0.8352 0.4148 0.4466; 0.6732 0.9984 0.7032; 0.8345 0.2539 0.6932; 0.6637 0.1999 0.9281; 0.8380 0.4214 0.9533; 0.6603 0.4968 0.1908; 0.8475 0.7581 0.1905; 0.6734 0.6644 0.4473; 0.8354 0.9147 0.4483; 0.6930 0.5131 0.6948; 0.8374 0.7511 0.6951; 0.6691 0.6683 0.9537; 0.8609 0.9040 0.9344"}}, "run_times": ["one phase's search with PET-MAD, and its r²SCAN+rVV10 relaxations in our DFT code, 2 runs (96 atoms): 186 to 216 s each on 8 vCPUs (AMD EPYC).", "one phase's r²SCAN+rVV10 relaxations in our DFT code as a clamped film, with starts and steps from PET-MAD (96 atoms): 188 s on 8 vCPUs (Intel Xeon).", "one route's r²SCAN+rVV10 relaxations and elastic bands in our DFT code, with starts and steps from PET-MAD (96 atoms): 813 s on 8 vCPUs (AMD EPYC 9755).", "r²SCAN+rVV10 single points in our DFT code, with a search for lower electronic states and Bader charges (96 atoms): 384 s on 8 vCPUs (AMD EPYC 9755).", "the phases, bands and saddle relaxed again in r²SCAN, in our DFT code, with steps from PET-MAD (96 atoms): 421 s on 8 vCPUs (AMD EPYC 9755).", "r²SCAN single points in our DFT code, with a search for lower electronic states (96 atoms): 194 s on 8 vCPUs (AMD EPYC 9755).", "the phases, bands and saddle relaxed again in PBEsol, in our DFT code, with steps from PET-MAD (96 atoms): 302 s on 8 vCPUs (AMD EPYC 9755).", "PBEsol single points in our DFT code, with a search for lower electronic states (96 atoms): 67 s on 8 vCPUs (Intel Xeon 6975P-C).", "the phases, bands and saddle relaxed again in LDA, in our DFT code, with steps from PET-MAD (96 atoms): 394 s on 8 vCPUs (AMD EPYC 9755).", "LDA single points in our DFT code, with a search for lower electronic states (96 atoms): 49 s on 8 vCPUs (AMD EPYC 9755).", "HSE06 single points in our DFT code, with a search for lower electronic states (96 atoms): 27 s on one H100."]}